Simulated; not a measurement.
{"material": "amorphous N₃₉Si₃₇H₂₄ at 2.802 g/cm³", "family": "covalent amorphous films", "design": {"base": "Si", "second": "N", "second_percent": 39, "third": "H", "third_percent": 24, "fourth": null, "fourth_percent": 0, "packing": 104}, "nominal_atomic_percent": {"H": 24.0, "N": 39.0, "Si": 37.0}, "method": "One cell of this glass, which learned potentials quenched from the melt and DFT then relaxed. One cell's values scatter about the glass's. Springs hindered gas molecules from forming while it was hot, and where there is Si they also hinder any O from bonding to C or H. The density is an input. So fast a quench leaves far more dangling bonds than a real film has, and the composition may really crystallise or unmix. VASP then calculated the cells in r²SCAN+rVV10 at one k-point, without spin. A cell counts as relaxed if no force is over 0.15 eV/Å. A learned potential proposes how the ions follow a strain or a field, and directions in which it slides are pinned. That can leave one cell's modulus a fifth too high. The moduli are Voigt's averages, an upper bound. Neighbours are counted within 0.4 Å of the sum of their covalent radii but not across four-membered rings, and their means are over the atoms other than hydrogen. The mean bond length averages each kind of bond's median, and leaves out bonds to hydrogen. The formation energy is from the elements' crystals and molecules, whose runs had their own cutoff and k-meshes, with no correction. The electrons' responses are plain r²SCAN's. The spectrum is of independent electrons on a finer mesh, with the empty bands raised by HSE06's shift. The index is at 633 nm, from ε∞ in a finite field, with that spectrum's dispersion. A defect's absorption can pull a cell's index below √ε∞.", "check_against_measurements": {"summary": "Against measurements on deposited films, at their measured densities, this method's mean error, and its root-mean-square error in a change, were: Young's modulus 15% high and 31% (9 cases, and 4 with no value); index 31% high and 76% (10 cases, and 7 with no value); dielectric constant κ 4% low and 23% (13 cases, and 1 with no value). Over amorphous materials of all sorts, they were 1% high and 2% for 50 bond lengths, and 1% high and 13% for 53 coordination numbers. The index did no better than predicting no change. No formation energy or thermal conductivity was compared.", "properties": {"Young's modulus": {"bar": "missed, with an error in a change of 31%, against a bar of 22% and 143% for predicting no change", "least_change_taken_as_resolved": "37%"}, "dielectric constant κ": {"bar": "missed, with an error in a change of 23%, against a bar of 15% and 40% for predicting no change", "least_change_taken_as_resolved": "27%"}, "mean bond length": {"bar": "missed, with an error in a change of 2.7% among films, against a bar of 2% and 22% for predicting no change", "least_change_taken_as_resolved": "4%"}, "mean coordination number": {"bar": "missed, with an error in a change of 13% (15% among films), against a bar of 10% and 69% for predicting no change", "least_change_taken_as_resolved": "17%"}}, "failed": {"refractive index": "an error in a change of 76%, against a bar of 3.5% and 18% for predicting no change"}}, "atoms_in_the_cell": {"H": 29, "N": 47, "Si": 45}, "density_g_per_cm3": 2.802, "youngs_modulus_gpa": 188.999, "mean_coordination": 3.511, "mean_bond_length_angstrom": 1.761, "formation_energy_ev_per_atom": -0.711, "pressure_gpa": 6.022, "static_dielectric_constant": 9.196, "refractive_index": 2.087, "bulk_modulus_gpa": 121.703, "shear_modulus_gpa": 76.137, "electronic_dielectric_constant": 4.669, "hse06_gap_between_levels_at_gamma_ev": 1.547, "failures": [], "structure_from_the_learned_potential": {"cubic_cell_side_angstrom": 10.496, "positions_angstrom": {"H": [[9.264, 8.68, 0.153], [8.34, 2.48, 6.268], [1.259, 5.758, 6.086], [1.472, 7.124, 0.29], [8.407, 6.169, 5.165], [0.65, 3.615, 3.475], [9.26, 5.146, 3.31], [7.446, 3.911, 2.475], [0.732, 3.641, 1.556], [8.963, 1.161, 8.026], [0.314, 5.36, 1.688], [5.443, 4.187, 9.303], [6.242, 7.342, 5.747], [9.517, 2.613, 4.494], [10.136, 2.7, 6.714], [8.74, 3.806, 0.695], [6.496, 5.015, 5.824], [9.665, 6.643, 7.505], [10.475, 5.339, 10.3], [7.689, 6.173, 3.066], [6.859, 5.655, 10.069], [7.961, 3.316, 8.263], [1.828, 3.51, 5.219], [5.982, 5.232, 1.725], [10.036, 4.531, 5.225], [8.84, 6.112, 0.327], [0.941, 6.16, 8.404], [6.73, 1.44, 8.176], [5.065, 3.449, 1.572]], "N": [[6.242, 1.14, 5.916], [4.83, 3.418, 6.848], [5.416, 7.238, 3.463], [3.678, 5.363, 2.682], [6.207, 1.839, 8.947], [2.068, 1.601, 0.72], [6.817, 9.406, 7.16], [10.048, 1.725, 1.83], [8.774, 9.894, 2.452], [3.185, 5.026, 8.225], [3.562, 2.417, 9.124], [4.031, 5.788, 5.527], [2.063, 9.765, 5.652], [5.289, 8.838, 9.436], [7.544, 10.321, 9.842], [3.151, 7.73, 8.163], [9.416, 7.518, 2.318], [1.013, 9.554, 1.606], [4.761, 0.773, 0.598], [2.632, 10.116, 9.516], [3.279, 10.454, 3.145], [10.472, 0.272, 9.905], [6.077, 10.046, 2.797], [0.988, 3.497, 8.785], [10.455, 8.728, 4.472], [7.627, 8.633, 4.66], [2.948, 2.817, 2.934], [0.971, 1.142, 4.185], [5.595, 6.308, 7.908], [2.73, 4.312, 0.418], [7.219, 1.654, 1.28], [1.949, 7.008, 1.184], [4.831, 9.196, 5.138], [1.954, 3.727, 6.206], [4.335, 6.449, 10.439], [7.722, 1.686, 3.838], [1.437, 1.026, 7.463], [3.531, 1.547, 5.347], [4.166, 10.4, 7.427], [7.942, 7.708, 9.031], [9.194, 0.107, 5.768], [0.505, 8.719, 8.106], [6.68, 7.62, 1.06], [2.641, 7.832, 3.72], [1.278, 6.783, 6.064], [4.016, 8.763, 1.41], [5.463, 3.306, 4.118]], "Si": [[7.959, 1.325, 5.484], [10.444, 4.841, 8.916], [1.565, 7.442, 7.609], [5.498, 10.177, 6.396], [3.318, 1.091, 10.184], [6.466, 6.449, 2.353], [6.03, 8.763, 3.988], [0.982, 2.698, 7.253], [7.208, 3.361, 3.814], [6.865, 9.135, 8.832], [2.6, 3.817, 9.303], [8.568, 4.703, 5.364], [10.318, 6.071, 2.848], [7.473, 0.562, 2.585], [5.635, 6.136, 6.195], [3.815, 9.247, 8.635], [2.671, 1.412, 3.851], [4.095, 6.374, 8.731], [4.394, 3.742, 2.841], [7.095, 6.075, 8.678], [10.443, 2.32, 3.442], [3.921, 6.495, 3.925], [9.91, 8.986, 1.535], [8.925, 0.917, 9.483], [5.066, 2.359, 5.519], [2.824, 0.536, 6.558], [6.356, 1.015, 10.435], [8.205, 7.425, 0.323], [8.485, 4.574, 7.701], [3.458, 4.49, 6.595], [4.583, 10.272, 1.998], [1.092, 10.282, 8.714], [0.676, 0.694, 0.955], [0.991, 7.326, 4.47], [8.757, 2.327, 0.775], [8.952, 8.633, 3.619], [5.094, 7.925, 0.381], [3.189, 5.796, 1.068], [9.384, 8.04, 7.819], [5.063, 3.011, 8.521], [2.393, 8.488, 1.909], [3.249, 9.321, 4.491], [0.389, 10.279, 5.12], [8.253, 9.181, 6.22], [2.06, 3.133, 1.473]]}}, "structure_relaxed_by_dft": {"cubic_cell_side_angstrom": 10.496, "positions_angstrom": {"H": [[9.941, 8.25, 9.521], [8.423, 2.518, 6.222], [0.898, 5.844, 6.395], [1.231, 6.928, 0.447], [8.365, 6.146, 5.151], [0.69, 3.498, 3.402], [9.298, 5.063, 3.384], [7.478, 3.877, 2.479], [0.65, 3.616, 1.471], [8.885, 1.297, 8.046], [0.503, 5.329, 1.918], [5.402, 4.205, 9.339], [6.326, 7.304, 5.783], [9.531, 2.707, 4.451], [10.156, 2.704, 6.62], [8.746, 3.778, 0.789], [6.486, 4.977, 5.782], [9.796, 6.727, 7.687], [10.226, 5.294, 10.037], [7.753, 6.118, 2.973], [6.762, 5.504, 10.077], [7.177, 3.421, 7.876], [1.701, 3.72, 5.165], [5.976, 5.208, 1.745], [9.994, 4.48, 5.31], [8.739, 6.201, 0.443], [1.125, 6.696, 8.723], [6.765, 1.516, 8.254], [5.068, 3.443, 1.552]], "N": [[6.28, 1.191, 5.936], [4.767, 3.426, 6.864], [5.477, 7.194, 3.503], [3.695, 5.365, 2.668], [6.131, 1.796, 8.989], [2.056, 1.543, 0.767], [6.825, 9.427, 7.176], [10.044, 1.654, 1.811], [8.789, 9.855, 2.529], [3.135, 5.05, 8.23], [3.545, 2.448, 9.17], [4.063, 5.788, 5.513], [2.185, 9.82, 5.63], [5.274, 8.89, 9.468], [7.56, 10.313, 9.821], [3.267, 7.805, 8.066], [9.532, 7.482, 2.571], [0.889, 9.459, 1.52], [4.761, 0.748, 0.636], [2.656, 10.171, 9.475], [3.268, 10.437, 3.129], [0.007, 0.316, 9.819], [6.083, 9.997, 2.816], [0.945, 3.419, 8.786], [0.036, 8.722, 4.643], [7.696, 8.653, 4.745], [2.919, 2.814, 2.915], [0.967, 1.101, 4.221], [5.569, 6.261, 7.902], [2.682, 4.302, 0.419], [7.242, 1.584, 1.297], [1.929, 6.973, 1.185], [4.885, 9.206, 5.136], [1.972, 3.737, 6.144], [4.295, 6.458, 10.411], [7.747, 1.649, 3.849], [1.522, 1.12, 7.386], [3.594, 1.57, 5.291], [4.225, 10.472, 7.417], [7.752, 7.64, 9.055], [9.223, 0.105, 5.834], [0.686, 9.031, 7.688], [6.637, 7.625, 1.069], [2.658, 7.805, 3.76], [1.361, 6.741, 6.166], [3.975, 8.724, 1.43], [5.475, 3.301, 4.091]], "Si": [[8.009, 1.32, 5.51], [10.35, 4.832, 8.618], [1.622, 7.584, 7.639], [5.543, 10.211, 6.389], [3.323, 1.109, 10.208], [6.5, 6.444, 2.323], [6.107, 8.723, 4.032], [0.989, 2.755, 7.205], [7.231, 3.332, 3.814], [6.85, 9.102, 8.838], [2.519, 3.826, 9.288], [8.525, 4.695, 5.463], [10.344, 6.029, 3.011], [7.489, 0.501, 2.608], [5.657, 6.106, 6.2], [3.852, 9.301, 8.606], [2.662, 1.401, 3.851], [4.071, 6.401, 8.699], [4.379, 3.726, 2.818], [7.061, 6.019, 8.725], [10.428, 2.224, 3.433], [3.952, 6.489, 3.92], [9.707, 8.811, 1.453], [8.926, 0.904, 9.466], [5.084, 2.4, 5.529], [2.906, 0.601, 6.526], [6.35, 0.968, 10.456], [8.197, 7.565, 0.267], [8.3, 4.385, 7.743], [3.412, 4.538, 6.59], [4.58, 10.226, 2.016], [1.151, 10.392, 8.611], [0.655, 0.604, 0.92], [1.051, 7.302, 4.601], [8.751, 2.302, 0.787], [9.07, 8.67, 3.736], [5.073, 7.918, 0.376], [3.17, 5.783, 1.046], [9.586, 8.174, 8.071], [5.043, 3.034, 8.543], [2.311, 8.478, 1.857], [3.297, 9.31, 4.482], [0.465, 10.258, 5.301], [8.325, 9.155, 6.353], [1.995, 3.113, 1.452]]}}, "run_times": ["melt and quenches on learned NEPs in LAMMPS, and an anneal on PET-MAD-S 1.6, 6 runs (120 to 121 atoms): 3,690 to 3,866 s each on 4 vCPUs (Intel Xeon).", "r²SCAN+rVV10 relaxation in VASP, 5 runs (120 to 121 atoms): 420 to 1,811 s each on 16 vCPUs (AMD EPYC).", "r²SCAN response to a field in VASP, 4 runs (120 to 121 atoms): 717 to 1,228 s each on 16 vCPUs (AMD EPYC).", "r²SCAN+rVV10 force constants in VASP, 4 runs (120 to 121 atoms): 437 to 1,048 s each on 16 vCPUs (AMD EPYC, Intel Xeon).", "r²SCAN+rVV10 elastic constants in VASP, 5 runs (120 to 121 atoms): 837 to 1,407 s each on 16 vCPUs (AMD EPYC).", "HSE06 levels in VASP, 4 runs (120 to 121 atoms): 96 to 129 s each on 16 vCPUs (AMD EPYC, Intel Xeon).", "r²SCAN optical spectrum in VASP, 4 runs (120 to 121 atoms): 371 to 505 s each on 16 vCPUs (AMD EPYC, Intel Xeon)."]}